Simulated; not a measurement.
{"formula": "InSnO2F", "space_group": "P4mm", "property": "large polarons", "method": {"name": "r²SCAN+rVV10, by Fröhlich's model and Feynman's solution of it, from the band masses, the Born charges and the vibrations at Γ, with the response to a field in r²SCAN", "program": "dft", "known_error": "In our tests on six simple semiconductors and halides, the electrons' coupling lay within 20% of the value that follows from measurements in five (listed by Devreese, arXiv:cond-mat/0004497) and was half of it in CuCl (whose measured phonon we took from memory), and holes, edges of d or f bands and compounds of Pb, Bi or Po weren't tested."}, "notes": ["Spin–orbit coupling is left out. Where an edge is made of the levels of In or Sn, other than s levels, it can change that carrier's mass severalfold, and the other values change with the mass.", "Masses are in electron masses, at the polar phonons' energy from each band edge, and α is the Fröhlich coupling. The model leaves out short-range forces, which can trap a carrier whatever its α.", "The remaining notes are on the crystal's structure and ground state.", "The gap of an oxide of Zn, Cd, In or tetravalent Sn in r²SCAN+rVV10 is often half the real one."], "values": {"electron_frohlich_coupling": 2.13, "electron_polaron_binding_meV": 99, "electron_polaron_mass_m_e": 0.62, "hole_frohlich_coupling": 4.68, "hole_polaron_binding_meV": 224, "hole_polaron_mass_m_e": null, "mean_longitudinal_polar_phonon_meV": 45}, "structure": {"cell": {"a": 3.966, "c": 4.829}, "sites": [["In", "1a", 0, 0, 0], ["Sn", "1b", 0.5, 0.5, 0.3931], ["O", "2c", 0.5, 0, 0.1491], ["F", "1a", 0, 0, 0.5771]], "relaxed_in": "r²SCAN+rVV10", "starting_structure": "a calculated one from the Open Quantum Materials Database"}, "ground_state": {"method": "r²SCAN+rVV10", "program": "dft", "energy_above_hull_meV_per_atom": 100, "magnetic_order": "none"}, "notes_on_the_results": {"notes": ["ε∞ is 4.49 and ε₀ is 30.6, and 1/ε∞ − 1/ε₀, as a mean over directions, is 0.183. The longitudinal polar modes that screen most lie between 20 and 79 meV. One mean stands for them only roughly.", "Electrons, at Z: the conductivity mass is 0.41, and α uses ⟨√m⟩² = 0.42. Summed over the polar modes, α is 2.13, and with a mean phonon of 45 meV the length √(ħ/2mω) is 14.3 Å. The polaron is bound by 98.6 meV, and its mass is 0.62.", "Holes, at R: the conductivity mass is 1.8, and α uses ⟨√m⟩² = 2.1. Summed over the polar modes, α is 4.68, and with a mean phonon of 45 meV the length √(ħ/2mω) is 6.5 Å. The polaron is bound by 224 meV, and its mass is 9.7. With the band's anisotropy, the coupling is taken to add to the polaron's mass as α = 5.64 would in a round band. By direction and band, the masses run from about 0.87 to 4.4 or more, so one mass stands for them only roughly. The polaron's mass counts as no value, since at so strong a coupling it rises steeply with any error in α, and the carrier may trap itself."]}, "run_times": {"this_property": ["r²SCAN+rVV10 finite-difference Γ-point phonons with their ground state (5 atoms, 192 k-points): 28 s on 16 vCPUs (Intel Xeon).", "r²SCAN DFPT permittivity and Born charges with their ground state (5 atoms, 192 k-points, further k-points of its own for the field's response): 58 s on 4 vCPUs (Intel Xeon).", "r²SCAN+rVV10 single point with band energies, 2 runs (5 atoms, 108 k-points): 7 s (bands at 49 k-points) and 8 s (bands at 56 k-points) on 4 vCPUs (Intel Xeon).", "Together these used 12 vCPU-minutes."]}}